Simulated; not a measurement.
{"formula": "ZrTaMn", "space_group": "Imma", "property": "magnetic moments under pressure", "method": {"name": "r²SCAN, from cells of slightly less and more volume with the shape and atoms relaxed, at 0 K", "program": "dft", "known_error": "In our tests of r²SCAN on three strongly magnetic metals, the net moment's fall with pressure was within 12% of the measured one in two of them, but three times too small in YFe₂, and in 29 crystals whose d ln m/d ln V was 1 or more, another meta-GGA found no magnetic order in half, and typically differed by a factor of two in the rest."}, "notes": ["r²SCAN can give V, Cr or Mn moments that are too large, or that the real metal lacks, and may then make it far too soft. In one test, on ten metals in which a third or more of the atoms were of those elements and had at least 1 μB, three bulk moduli were 24 to 43% below the measured ones, and the rest within 18%.", "The values leave out spin–orbit coupling.", "The remaining notes are on the crystal's structure and ground state.", "r²SCAN can give a metal moments that are too large, or that the real one lacks, and can choose the wrong order."], "structure": {"cell": {"a": 5.259, "b": 5.409, "c": 7.655}, "sites": [["Zr", "4e", 0, 0.25, 0.6235], ["Ta", "4a", 0, 0, 0], ["Mn", "4c", 0.25, 0.25, 0.25]], "relaxed_in": "r²SCAN", "starting_structure": "a calculated one from the Alexandria database"}, "values": {"log_moment_slope_with_log_volume": 1.92, "hydrostatic_bulk_modulus_GPa": 120}, "ground_state": {"method": "r²SCAN", "program": "dft", "energy_above_hull_meV_per_atom": 41, "magnetic_order": "antiferromagnetic"}, "notes_on_the_results": {"notes": ["With 2% less and more volume (steps of 0.02 in ln V), and the shape and atoms relaxed, in the same magnetic order, the pressure changes by +2.48 and −2.31 GPa, which is a bulk modulus of 120 GPa. Each 1% of volume changes a by 0.35%, b by 0.22% and c by 0.43%.", "The integral of the spin density's size, which is 1.23 μB per atom, changes by −3.99% when squeezed and by +3.69% when stretched, so d ln m/d ln V is 1.92."]}, "run_times": {"this_property": ["r²SCAN relaxation in a fixed cell, 8 runs (12 atoms, 420 k-points, spin-polarised): from 28 s (1 step) to 49 s (2 steps) on 16 vCPUs, summing to 4.8 min."]}}